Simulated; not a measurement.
{"formula": "Zr5Zn4", "space_group": "P6_3/mcm", "property": "relaxed structure and formation energy", "method": {"name": "r²SCAN", "program": "dft", "known_error": "On alloys and other crystals with few anions or none in our tests, it missed measured formation enthalpies by 0.05 eV per atom and volumes by 1.5% on average. Its competing phases and elements may have used any of our builds. Put on one zero, their energies agreed within 0.13 meV per atom in nine of ten, but about one magnetic run in fifty ended in another state."}, "notes": ["A learned potential took the relaxation's first steps, and DFT finished it. No distortion of lower symmetry was looked for, except any that an order of spins or orbitals brings, so the crystal may be unstable against one.", "The hull is built from a list of measured and predicted phases of these elements, in the same method. Most of those were relaxed by a learned potential and then loosely by DFT, which in a few left the potential's cell as it was.", "In our tests the cohesive energies of 22 transition metals missed by 0.4 eV per atom on average, and a compound carries its elements' errors in proportion.", "The states at the Fermi level are averaged over about 0.1 eV.", "A label such as Zr1 counts that element's sites, in the structure's order.", "The formation energy is relative to ω-Zr (lower in r²SCAN than its usual form) and hcp Zn.", "Our list of phases has no other structure of this formula, so none was compared."], "caution": "Some of these results are doubtful; see the notes after them.", "structure": {"cell": {"a": 8.31, "c": 5.761}, "sites": [["Zr", "4d", "1/3", "2/3", 0], ["Zr", "6g", 0.2989, 0, 0.25], ["Zn", "2b", 0, 0, 0], ["Zn", "6g", 0.637, 0, 0.25]], "relaxed_in": "r²SCAN", "before_relaxation": {"source": "a calculated one from the Alexandria database", "space_group": "P6_3/mcm", "cell": {"a": 8.365, "c": 5.754}, "sites": [["Zr", "4d", "1/3", "2/3", 0], ["Zr", "6g", 0.2976, 0, 0.25], ["Zn", "2b", 0, 0, 0], ["Zn", "6g", 0.6372, 0, 0.25]]}}, "values": {"formation_energy_eV_per_atom": -0.231, "energy_above_hull_meV_per_atom": 55, "cohesive_energy_eV_per_atom": 4.05, "band_gap_eV": 0.0, "states_at_fermi_level_per_eV_per_atom": 0.68, "unenhanced_sommerfeld_coefficient_mJ_per_K2_per_mol_of_atoms": 1.6, "density_g_per_cm3": 6.92, "volume_Å3_per_atom": 19.14, "magnetic_order": "antiferromagnetic", "kind_of_order_is_decided_in_this_method": true, "net_moment_μB_per_formula_unit": 0.0, "dimensions_of_bonding": 3, "is_polar": false, "nearest_neighbours_Å": {"Zr–Zn": 2.79, "Zr–Zr": 2.88}, "neighbours": {"Zr1": "8 Zr (2 at 2.88 and 6 at 3.26 Å) and 6 Zn at 3.02 Å", "Zr2": "7 Zn at 2.79 to 2.93 Å and 4 Zr at 3.26 Å", "Zn1": "6 Zr at 2.87 Å and 2 Zn at 2.88 Å", "Zn2": "9 Zr at 2.79 to 3.02 Å"}, "lowest_mixture_of_other_formulas": [{"formula": "ZrZn", "space_group": "Pm-3m", "share_of_atoms": 0.889, "formation_energy_eV_per_atom": -0.322, "structure_is_from": "the Materials Project"}, {"formula": "Zr", "share_of_atoms": 0.111}], "energy_above_that_mixture_meV_per_atom": 55}, "notes_on_the_results": {"notes": ["The relaxed crystal is itself among the listed phases, one from Alexandria.", "DFT often gives a metal weak moments that the real one lacks, so this one's may not be real."]}, "run_times": {"relaxation_and_ground_state": ["The learned potential PET-MAD, first guess at the structure, which DFT may not use (18 atoms): 15 s on 4 vCPUs (Intel Xeon).", "r²SCAN single point, 10 runs: from 16 s (18 atoms, 150 k-points, light settings) to 6.0 min (18 atoms, 150 k-points, spin-polarised, light settings) on 4 vCPUs, summing to 20 min.", "r²SCAN single point (18 atoms, 324 k-points, spin-polarised): 24 s on 16 vCPUs (AMD EPYC).", "r²SCAN relaxation (18 atoms, 175 k-points, 6 steps): 41 s on 4 vCPUs (Intel Xeon 6975P-C).", "r²SCAN relaxation (18 atoms, 175 k-points, spin-polarised, 6 steps): 2.0 min on 16 vCPUs (Intel Xeon).", "r²SCAN single point with band energies (18 atoms, 324 k-points, bands at 95 k-points, spin-polarised): 4 s on one H100 GPU.", "Together these used 2.0 vCPU-hours and 4 s of an H100."]}}